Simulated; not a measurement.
{"formula": "Ti3ZnO", "space_group": "Cmcm", "property": "surface energy and work function", "of": {"face": "(0 1 0)", "termination": "half a plane of O, with Ti at 0.43 Å beneath it as cut"}, "method": {"name": "r²SCAN on a slab", "program": "dft", "known_error": "In our r²SCAN tests, work functions were 0.2 eV too low on average and up to 0.7 (37 faces of 16 crystals), and five elements' mean surface energies within 21% of measurement; compounds' are untested."}, "notes": ["The surface stress is rough: in our test on one face of a metal, it went from 0.8 to 1.9 N/m with the mesh and the thickness.", "The cut leaves half of one plane on each side, and a face that ends in a whole plane can have very different values.", "The cut breaks 39.1 Ti–Ti (2.77 to 2.94 Å), 23.4 Ti–O (2.07 to 2.12 Å) and 7.8 Ti–Zn (3.06 Å) bonds per nm², for the two new faces together.", "The slab is bare and stoichiometric. A learned potential (PET-OMat) chose its cut and starting positions, from which r²SCAN relaxed it. A reconstruction may have been missed, and no other thickness was tried."], "values": {"surface_energy_J_per_m2": 2.12, "work_function_eV": 3.92, "tensile_surface_stress_averaged_over_directions_N_per_m": 1.1, "outer_atoms_move_out_from_slab_middle_A": {"O": -0.19}}, "structure": {"cell": {"a": 3.078, "b": 10.456, "c": 8.321}, "sites": [["Ti", "4c", 0, 0.0411, 0.25], ["Ti", "8f", 0, 0.3711, 0.0384], ["Zn", "4c", 0, 0.7488, 0.25], ["O", "4a", 0, 0, 0]], "relaxed_in": "r²SCAN", "starting_structure": "a calculated one from the Open Quantum Materials Database", "slab": {"atoms": 30, "thickness_A": 15.7, "surface_cell": {"a": 3.08, "b": 8.32, "gamma": 90.0}}}, "ground_state": {"method": "r²SCAN", "program": "dft", "energy_above_hull_meV_per_atom": 0, "magnetic_order": "none"}, "notes_on_the_results": {"notes": ["Another cut of this face gives 2.28 J/m², as the mean of its two sides."]}, "run_times": {"this_property": ["The learned potential PET-OMat, first guess at the structure, which DFT may not use (10 atoms): 11 s on 4 vCPUs (AMD EPYC).", "The learned potential PET-OMat, screening and relaxations of candidate slabs, 3 runs (at most 112 atoms): from 50 s (1 face) to 4.5 min (14 faces) on 16 vCPUs, summing to 6.3 min.", "r²SCAN relaxation in a fixed cell, 2 runs (cell with vacuum): 51 s (20 atoms, 84 k-points, 4 steps) and 2.2 min (50 atoms, 30 k-points, 5 steps) on 16 vCPUs (AMD EPYC).", "r²SCAN single point, 2 runs: 26 s (10 atoms, 1,440 k-points) and 57 s (50 atoms, 56 k-points, cell with vacuum) on 16 vCPUs (AMD EPYC).", "r²SCAN single point, 2 runs: 35 s (10 atoms, 1,624 k-points) and 2.4 min (20 atoms, 180 k-points, cell with vacuum) on 4 vCPUs (AMD EPYC 9R45).", "r²SCAN relaxation in a fixed cell, 2 runs (30 atoms, 60 k-points, cell with vacuum, 5 steps): 47 to 58 s each on 16 vCPUs (AMD EPYC).", "r²SCAN single point, 3 runs: from 25 s (10 atoms, 1,638 k-points) to 49 s (30 atoms, 126 k-points, cell with vacuum) on 16 vCPUs (AMD EPYC), summing to 2.0 min.", "Together these used 4.1 vCPU-hours.", "These runs were for 4 cuts of its faces together."]}}